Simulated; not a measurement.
{"formula": "RuB4", "space_group": "Pmmn", "property": "plasma frequency and Fermi velocity", "method": {"name": "r²SCAN", "program": "The DFT code and BoltzTraP2 26.3.1", "known_error": "In our tests on 28 metals, its plasma frequencies missed the measured ones by 13% in the median and were mostly too high, most of all in the magnets Fe and FeSn, at 1.7 and 2.6 times the measured."}, "notes": ["BoltzTraP2 interpolated the bands from 15602 irreducible k-points. The sums over the Fermi surface are at 300 K, without spin–orbit coupling. The plasma frequency is Drude's, unscreened. All electrons are taken to have one mean free path λ, which isn't calculated. Correlations that make electrons heavier are left out."], "values": {"plasma_frequency_eV": 2.53, "rms_fermi_velocity_1e5_m_per_s": 6.15, "resistivity_times_mean_free_path_1e-16_ohm_m2": 49.9, "lowest_plasma_frequency_eV": 1.77, "highest_plasma_frequency_eV": 3.53, "resistivity_times_mean_free_path_along_best_axis_1e-16_ohm_m2": 26.9, "resistivity_times_mean_free_path_along_worst_axis_1e-16_ohm_m2": 89.9}, "structure": {"origin_choice": 2, "cell": {"a": 2.872, "b": 7.048, "c": 3.987}, "sites": [["Ru", "2a", 0.25, 0.25, 0.0003], ["B", "4e", 0.25, 0.0965, 0.5172], ["B", "4e", 0.25, 0.5459, 0.1891]], "relaxed_in": "r²SCAN", "starting_structure": "a calculated one from the Open Quantum Materials Database"}, "ground_state": {"method": "r²SCAN", "program": "dft", "energy_above_hull_meV_per_atom": 98, "magnetic_order": "none"}, "notes_on_the_results": {"notes": ["The plasma frequency is 3.53 eV along a, 1.91 along c and 1.77 along b, with a root mean square of 2.53. On their own k-mesh, these sums have 0.052 states per eV and atom at the Fermi level.", "The resistivity times λ is 26.9 × 10⁻¹⁶ Ω m² along a, 84.6 along c and 89.9 along b, with a harmonic mean of 49.9."]}, "run_times": {"this_property": ["r²SCAN single point with band energies (10 atoms, 504 k-points, bands at 165 k-points): 12 s on 4 vCPUs (AMD EPYC).", "r²SCAN single point with band energies, 20 runs (10 atoms, 504 k-points): from 6 s (bands at 320 k-points) to 21 s (bands at 2,229 k-points) on 16 vCPUs (AMD EPYC), summing to 4.4 min.", "BoltzTraP2, band interpolation and Boltzmann transport, 4 runs (10 atoms): from 5 s (3 bands, 165 irreducible k-points) to 38 s (4 bands, 2,772 irreducible k-points) on 4 vCPUs, summing to 55 s.", "BoltzTraP2, band interpolation and Boltzmann transport, 2 runs (10 atoms, 4 bands): 3.0 min (7,728 irreducible k-points) and 14 min (15,602 irreducible k-points) on 32 vCPUs (Intel Xeon).", "Together these used 10 vCPU-hours."]}}